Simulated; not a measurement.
{"defect": "a dangling bond on Si, backed by three O", "passivant": "CH₃", "place": "4.6 Å into the amorphous SiO₂ from interface 1, the Si face, (0001), of 4H-SiC under SiO₂", "stack": "SiO₂ on the polar faces of 4H-SiC", "series": ["one dangling bond's passivants (at H189, a dangling bond on Si, backed by three O) in a stack of SiO₂ on the polar faces of 4H-SiC, by the passivant", "CH₃ on the dangling bonds in a stack of SiO₂ on the polar faces of 4H-SiC"], "model": "The clean cell has 282 atoms and is 11.1 × 11.1 Å in the plane. It repeats 15 Å of 4H-SiC and 11 Å of amorphous SiO₂, with no vacuum. In the plane the 4H-SiC has r²SCAN's lattice constant (a = 3.078 Å). The film is one small, fully bonded network of about 2.2 g/cm³, which stands in for the glass. Interface 1 has 11 Si–O bonds to the film, with one C adatom on three Si. Interface 2 has eight C–Si and three C–O bonds to the film. The cell is one of 48 networks that were annealed by switching bonds under a model of springs, with eight H atoms on chosen sorts of site. The learned potential PET-MAD relaxed the lowest, and r²SCAN chose among eight for a low energy, a clean gap, a small field in the channel and a usual density. The cell was aged until 47 anneals and pushes with PET-MAD proposed nothing that r²SCAN put 0.01 eV lower. r²SCAN then relaxed its atoms and its period. A real interface has many local structures, and this is only one.", "method": "Plane-wave PAW DFT in our DFT code, with waves that fade out about a cutoff of 510 eV and end at 561, the one k-point (¼, ¼, ¼) and 0.01 eV of Gaussian smearing. The meta-GGA r²SCAN and the screened hybrid HSE06 each relaxed all the atoms, at a fixed lattice. The learned potential PET-MAD, which knows no charge, relaxed 12 starts of the bare defect and 70 with the passivant, and proposed their forms. Rough neutral single points, and then the relaxed states' orbitals, suggested which charges could be stable with the Fermi level between about -1.6 and 4.7 eV on HSE06's scale below. No charge past ±4 was tried, nor past ±2 in a cell that differs from the clean one only by an O atom or an added H. r²SCAN relaxed the likeliest forms, and any that were built by rule, with the charge +1, 0 or −1 when bare and 0 with the passivant. In each charge that the passivated one held, it also relaxed any new form among the lowest two that another learned potential found from those forms and 32 or more distortions. For the passivated defect that search had two rounds, whose starts and forms are counted together, repeats included. The second had more and other distortions, and handed up to twice as many forms to r²SCAN. HSE06 relaxed the lowest of them, and further starts. Each charge's lowest state was then solved again with a free spin and a search for lower electronic states. A charge counts only if it stays at the defect, and its periodic images are removed by this study's own solution of Komsa and Pasquarello's model for layered dielectrics. The single points are only of the charges that HSE06 holds. So small a cell can't show a shallow level. A layer's band edges are calculated apart, in the same functional on a k-mesh, and lined up by the potential at its inner atoms. They are the bulk material's, and lack a thin layer's confinement, though a monolayer's are those of the lone sheet. A crystal's have r²SCAN's shift from spin–orbit coupling, which nothing else has, and a glass's lie in the tails of its bands. No energy has vibrations or temperature.", "known_errors": "Against 10 measured activation energies of H₂'s reaction with dangling bonds and of the H's loss, with zero-point terms, HSE06 was 0.35 eV off on average (16% of their size). That missed our marks, but beat predicting no change between like cases. The others' mean misses were: HISS 0.36 eV (17%), r²SCAN 0.39 eV (18%). At the Si and Ge of a channel, its barriers counted from H₂ in the gas were on average 0.33 eV too low (21%), and its energies to free an H atom 0.48 eV too high (18%). Some of the measured barriers count from H₂ dissolved in the oxide, which could move that first error by 0.1 eV (6%) either way. Those are all in Si, SiGe, SiC or SiO₂, and no other material's, passivant's or step's energy was checked. r²SCAN's anharmonic X–H stretches were on average 2.6% from 12 measured ones, some of them on free surfaces. That failed our check, as it did no better between like cases than predicting no change. Against 10 measured levels of dangling bonds at Si and SiC under SiO₂, HSE06 was 0.58 eV off on average (28% of the gap). That failed our check, as it did no better between like cases than predicting no change. On Si its +1/0 levels were on average 0.31 eV too low (28%), and its 0/−1 levels 0.13 eV too high (12%). On SiC those of a C adatom over a second-layer C, which may not be the measured centre, were 2.01 eV too high (62%). On the hollow site, which was tried afterwards, its +1/0 level was 0.43 eV too low (13%), and its 0/−1 level 0.92 eV too high (28%). Against 46 measured levels of main-group defects in bulk crystals, placed in the middle of such stacks' channels, HSE06 gave a value for 43, and was 0.13 eV off on average (7% of the gap). That missed our marks, but beat predicting no change between like cases. Against 24 measured levels of transition metals placed likewise, HSE06 was 0.18 eV off on average (13% of the gap). That passed our check. Against 9 measured levels in insulators, which are less surely assigned, HSE06 gave a value for 7, and was 0.54 eV off on average (8% of the insulator's calculated gap), mostly too low. That missed our marks, but beat predicting no change between like cases. Against 36 measured valence offsets at insulators, HSE06 was 0.73 eV off on average (36% of their size), mostly too low. That missed our marks, but beat predicting no change between like cases. HSE06's isotropic hyperfine couplings were a median of 22% from 9 measured ones. That missed our marks, but beat predicting no change between like cases. This stack's HSE06 barrier for holes from 4H-SiC into amorphous SiO₂, at its (0001) face, is 0.64 eV (23%) under the median of 4 laboratories' measurements, which span 1.1 eV. This stack's HSE06 barrier for electrons from the valence edge of 4H-SiC into amorphous SiO₂, at its (0001) face, is 0.72 eV (12%) under one laboratory's measurement. A 4×4 k-mesh moved r²SCAN's formation energies of seven defects by up to 0.03 eV (about 1%) in a stack on Si that is 12 Å wide, and a Si vacancy's by 0.18 eV (about 5%) in one of 11 Å. The search for forms had one round unless the method says two, and it can miss a lower one, above all in a glass. After one round, a harder search put some charge over 0.1 eV lower in r²SCAN in 18 of 70 random defects, by 0.55 eV on average (19% of those formation energies) and up to 1.3. After two, a third round did so in 8 of 50 others, by 0.47 eV on average (23% of those formation energies) and up to 1.0. A state with fewer than two unpaired electrons had our DFT code's light search for lower electronic states, and its standard one lowered none of 180 such states. In 139 defects, VASP's r²SCAN levels on the same structures differed by 0.02 eV on average (0.8% of the first layer's HSE06 gap). In 73 cases drawn at random, a wider search from another seed found a passivated form over 0.1 eV lower in r²SCAN for 21, by up to 3.44 eV (74% of its binding energy). In 69 cases, VASP's r²SCAN binding energy on the same structures differed by 0.03 eV on average (0.5%).", "notes": ["The stack was built round an H atom at this site, so a larger passivant may have less room than one that was there as the insulator grew.", "In each charge the search preferred forms in which the passivant stays as a cap on that atom. One with other bonds can be lower.", "Bare: The defect may have further levels in its own layer's wider gap, since a charge whose orbital lies in the bands of 4H-SiC can't be kept on it here.", "With the passivant: No other charge was run, as no form had an orbital at the defect that could take one in that range. This cell can't show a shallow level.", "With the passivant: The defect may have further levels in its own layer's wider gap, since a charge whose orbital lies in the bands of 4H-SiC can't be kept on it here."], "conventions": "Edges, levels and orbitals count from each functional's own valence edge of 4H-SiC, where that layer comes nearest to the bare defect. A built-in field makes that edge vary with depth, which moves any energy that changes the charge. A binding energy is what it takes to remove the passivant, and a reaction energy is negative where passivation gives energy off. A solid element has its r²SCAN structure, a dense k-mesh, and no spin unless it's Cr, Mn, Fe, Co or Ni. An energy at an edge or at mid-gap has the Fermi level there in 4H-SiC, and each defect in its lowest held charge. Atoms keep their numbers in the clean stack, added ones follow those, and z runs across the layers. Each near atom is at its periodic image nearest the defect, so a bond may cross the cell's edge. An IAO charge is an atom's charge in our DFT code's intrinsic atomic orbitals.", "band_edges_eV": {"HSE06": {"4H-SiC": {"valence": 0.0, "conduction": 3.13}, "amorphous SiO₂": {"valence": -2.35, "conduction": 5.12}}, "HISS": {"4H-SiC": {"valence": 0.0, "conduction": 3.67}, "amorphous SiO₂": {"valence": -2.7, "conduction": 5.84}}, "TASK": {"4H-SiC": {"valence": 0.0, "conduction": 2.96}, "amorphous SiO₂": {"valence": -2.17, "conduction": 6.33}}, "r²SCAN": {"4H-SiC": {"valence": 0.0, "conduction": 2.6}, "amorphous SiO₂": {"valence": -1.92, "conduction": 4.44}}, "G₀W₀ from HSE06, in the bulk crystal, on HSE06's scale, with no like correction to the defect's levels": {"known_error": "G₀W₀'s edges aren't shown to be better than the hybrids'. It has no vertex terms or vibrations, its gap of Si is 1.41 eV, or 26% over the 1.12 measured at room temperature, and a start from r²SCAN made seven crystals' gaps 6 to 15% narrower.", "4H-SiC": {"valence": -0.68, "conduction": 3.01}}}, "binding_energy_eV": {"against a free CH₃ radical": {"with both in charge 0": {"HSE06": 3.91, "HISS": 3.96, "r²SCAN": 3.9}, "at the valence edge": {"HSE06": 1.85, "HISS": 1.55, "r²SCAN": 2.4}, "at mid-gap": {"HSE06": 3.41, "HISS": 3.39, "r²SCAN": 3.7}, "at the conduction edge": {"HSE06": 3.88, "HISS": 3.91, "r²SCAN": 3.9}}}, "reaction_energy_at_mid-gap_eV": {"exchanging atoms with graphite and H₂ molecules": {"HSE06": -2.3, "HISS": -2.39, "r²SCAN": -2.6}, "from CH₄, giving off 1/2 H₂": {"HSE06": -0.93, "HISS": -0.94, "r²SCAN": -1.36}}, "effect on the gap of 4H-SiC": {"bare, it has a deep level in the gap; with the passivant, it is neutral across the gap": ["HSE06", "HISS", "r²SCAN"]}, "lowest_held_charges_as_the_Fermi_level_rises_through_that_gap": {"bare": {"HSE06": ["+1", "0", "−1"], "HISS": ["+1", "0", "−1"], "TASK": ["+1", "0"], "r²SCAN": ["+1", "0"]}, "passivated": {"HSE06": ["0"], "HISS": ["0"], "r²SCAN": ["0"]}}, "charge_transition_levels_eV": {"bare": {"+1/0": {"HSE06": 2.06, "HISS": 2.41, "TASK": 1.52, "r²SCAN": 1.5}, "0/−1": {"HSE06": 3.11, "HISS": 3.63, "TASK": 3.08, "r²SCAN": 2.72}}, "passivated": "No deep level was found."}, "agreement_of_the_functionals": {"spread_of_the_binding_energy_at_mid-gap": "0.31 eV, or 9% of HSE06's binding energy", "all_give_the_reaction_with_the_elements_one_sign": true, "all_give_one_effect_on_the_gap": true}, "bare_at_mid-gap_in_HSE06": [{"charge": "+1", "net_spin_moment_mu_B": 0, "atoms": [{"atom": "Si188", "bonds_angstrom": {"O274": 1.558, "O224": 1.594, "O276": 1.622, "O244": 1.756}, "bond_angles_degrees": [87.5, 101.1, 113.5, 114.1, 117.6, 117.8], "iao_charge": 1.84, "iao_charge_in_the_clean_stack": 1.55}], "new_bonds_angstrom": {"Si188–O244": 1.76}, "largest_move_of_a_host_atom_angstrom": {"within 5 Å": 0.95, "beyond": 0.1}, "included_correction_for_periodic_images_eV": 0.2}], "passivated_in_HSE06": [{"charge": "0", "net_spin_moment_mu_B": 0, "atoms": [{"atom": "C283", "bonds_angstrom": {"H286": 1.084, "H284": 1.085, "H285": 1.09, "Si188": 1.832}, "bond_angles_degrees": [105.4, 107.1, 108.4, 109.3, 109.6, 116.7], "iao_charge": -0.86}, {"atom": "H284", "bonds_angstrom": {"C283": 1.085}, "iao_charge": 0.2}, {"atom": "H285", "bonds_angstrom": {"C283": 1.09}, "iao_charge": 0.2}, {"atom": "H286", "bonds_angstrom": {"C283": 1.084}, "iao_charge": 0.19}, {"atom": "Si188", "bonds_angstrom": {"O274": 1.616, "O276": 1.622, "O224": 1.668, "C283": 1.832}, "bond_angles_degrees": [104.7, 105.0, 105.1, 107.2, 113.2, 120.5], "iao_charge": 1.68, "iao_charge_in_the_clean_stack": 1.55}], "new_bonds_angstrom": {"Si188–C283": 1.83, "C283–H284": 1.09, "C283–H285": 1.09, "C283–H286": 1.08}, "largest_move_of_a_host_atom_angstrom": {"within 5 Å": 0.11, "beyond": 0.06}, "included_correction_for_periodic_images_eV": 0.0, "near_atoms_angstrom": {"C283": [-0.1, 0.09, 0.04], "H285": [-0.3, -0.41, 0.99], "H284": [0.41, 1.02, 0.28], "H286": [-1.05, 0.32, -0.43], "Si188": [1.04, -1.01, -0.87], "O276": [2.44, -0.91, -0.07], "O274": [0.61, -2.57, -0.79], "O224": [1.37, -0.74, -2.48], "O259": [-2.47, -1.48, 0.7], "O245": [1.96, 2.03, -1.21], "O235": [-0.31, 2.15, -2.42], "O248": [-0.99, -1.52, -2.8], "Si218": [0.75, 3.03, -1.6], "O254": [0.06, 3.52, -0.24], "Si205": [0.33, -1.14, -3.65], "Si212": [-3.23, -0.86, 1.99], "O264": [-2.39, 0.67, -3.09], "Si199": [-0.3, -3.84, -1.06], "Si211": [-2.46, -0.94, -3.1], "Si203": [3.89, -1.02, -0.75], "O275": [-2.33, -0.61, 3.32], "O281": [-3.36, -1.5, -1.87], "O249": [0.21, -0.07, 4.12], "Si220": [-1.77, 2.17, -3.09], "O244": [3.93, -2.3, -1.74]}}], "hydrogen's_vibrations_in_r²SCAN": {"charge": "0", "stretches_with_only_that_bond's_atoms_moving_per_cm": [{"bond": "C283–H286", "length_angstrom": 1.085, "with_H": {"harmonic": 3148, "anharmonic_fundamental": 3035}, "with_D": {"harmonic": 2311, "anharmonic_fundamental": 2250}}]}, "run_times": ["r²SCAN relaxation in our DFT code, 6 runs (281 to 282 atoms): 48 to 122 s each on 16 vCPUs (AMD EPYC).", "search of the defect's forms with the learned potential PET-MAD, 3 runs (281 to 285 atoms): 264 to 780 s each on 16 vCPUs (AMD EPYC).", "r²SCAN single point with a search for lower states in our DFT code, 4 runs (281 to 282 atoms): 100 to 136 s each on 16 vCPUs (AMD EPYC).", "r²SCAN rough single points on the proposed forms in our DFT code, 5 runs (281 to 285 atoms): 44 to 136 s each on 16 vCPUs (AMD EPYC, Intel Xeon, Intel Xeon 6975P-C).", "HSE06 relaxation in our DFT code (282 atoms): 221 s on 16 vCPUs (AMD EPYC).", "HSE06 single point with a search for lower states in our DFT code, 4 runs (281 to 282 atoms): 29 to 39 s each on one H200.", "HSE06 relaxation in our DFT code, 3 runs (281 atoms): 17 to 24 s each on one H200.", "HISS single point with a search for lower states in our DFT code, 4 runs (281 to 282 atoms): 45 to 70 s each on one H200.", "TASK single point with a search for lower states in our DFT code, 4 runs (281 to 282 atoms): 84 to 143 s each on 16 vCPUs (AMD EPYC).", "r²SCAN relaxation in our DFT code, 5 runs (285 atoms): 10 to 13 s each on one H100.", "relaxations with a learned potential, and not DFT, 2 runs (285 atoms): 9 to 15 s each on one shared H100.", "r²SCAN single point with a search for lower states in our DFT code (285 atoms): 15 s on one H100.", "HSE06 relaxation in our DFT code (285 atoms): 15 s on one H100.", "HSE06 single point with a search for lower states in our DFT code (285 atoms): 31 s on one H100.", "HISS single point with a search for lower states in our DFT code (285 atoms): 59 s on one H100.", "r²SCAN displacements of hydrogen in our DFT code (285 atoms): 459 s on 16 vCPUs (Intel Xeon Platinum 8488C)."]}